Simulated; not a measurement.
{"formula": "NiSn", "space_group": "Pbam", "property": "optical response and colour of a metal", "method": {"name": "r²SCAN", "program": "dft", "known_error": "In our tests on 21 metals, its reflectance near 633 nm missed the measured one by 4 percentage points in the median, but by 19 to 28 in copper, TiN and AuAl₂, and in an earlier test by 38 in VN."}, "notes": ["The spectrum is that of independent particles, without local fields or spin–orbit coupling. The free electrons' damping isn't calculated, but taken as 0.1 eV. The transitions between bands are smeared by 0.1 eV, and their lifetimes, which would smooth peaks and dips, are left out.", "A reflectance is a flat surface's at normal incidence, and the colour is that of its mirror reflection in daylight. They and ε are means over polarisations. The film is free-standing and has that mean ε, and the sunlight is AM1.5G. The sphere is far smaller than the wavelength, and a value for a range is a mean over photon energy. The dip is the lowest clear local minimum from 390 to 750 nm, and its place is only rough.", "The lowest plasmon is taken as the first energy at which ε₁ rises through zero with an ε₂ under 2, or under 5 if that zero is sharp. The strongest peak of energy loss can lie far higher. Over 8 eV ε₁ often grazes zero, so the plasmon can be many eV wide, and another zero could have counted. Its energy hasn't been tested against measurement.", "The remaining notes are on the crystal's structure and ground state.", "A real form can lie above another if it is made at high pressure or temperature. DFT can also misrank two forms, as r²SCAN puts rutile above anatase, and hcp Co above bcc."], "values": {"unscreened_plasma_energy_of_free_electrons_eV": 4.35, "least_unscreened_plasma_energy_over_polarisations_eV": 2.82, "polarisation_of_plasmon_and_onset": "along c", "lowest_plasmon_eV": 15.61, "interband_onset_eV": null, "reflectance_percent": {"450 nm": 41, "550 nm": 49, "633 nm": 54, "650 nm": 54}, "permittivity_at_633_nm": {"ε1": -1.4, "ε2": 17}, "dip_in_reflectance": {"wavelength_nm": 390, "reflectance_percent": 40}, "interband_ε2": {"0.5 eV": 56, "0.75 eV": 35, "1 eV": 29, "1.25 eV": 24, "1.5 eV": 21, "2 eV": 17, "3 eV": 12, "5 eV": 12}, "plasmonic_quality_−ε1/ε2_at_633_nm": 0.08, "colour_CIELAB": {"L*": 76, "a*": 2, "b*": 8, "C*": 8}, "sunlight_absorbed_by_an_opaque_piece_percent": 43, "daylight_through_a_10_nm_film_percent": 30, "width_of_hyperbolic_range_eV": 0.0, "absorption_of_a_small_sphere_in_water_um2_per_um3": {"400 to 700 nm": 17, "700 to 1350 nm": 5.8}, "mean_interband_ε2_from_800_to_2500_nm": 31}, "structure": {"cell": {"a": 5.18, "b": 24.712, "c": 4.089}, "sites": [["Ni", "2a", 0, 0, 0], ["Ni", "2c", 0, 0.5, 0], ["Ni", "4g", 0.2249, 0.1056, 0], ["Ni", "4h", 0.0059, 0.3569, 0.5], ["Ni", "4h", 0.2262, 0.2547, 0.5], ["Sn", "4g", 0.0405, 0.711, 0], ["Sn", "4g", 0.228, 0.4097, 0], ["Sn", "4h", 0.0086, 0.1604, 0.5], ["Sn", "4h", 0.2423, 0.5387, 0.5]], "relaxed_in": "r²SCAN", "starting_structure": "a measured one from the Crystallography Open Database"}, "ground_state": {"method": "r²SCAN", "program": "dft", "energy_above_hull_meV_per_atom": 18, "magnetic_order": "none"}, "notes_on_the_results": {"notes": ["The free electrons' plasma energy is 4.35 eV (3.6 along a, 2.8 along b and 6.0 along c). The plasmon is given for light polarised along c, where the crystal conducts best. That polarisation's ε₁ first rises through zero at 2.44 eV, but with an ε₂ of 11 that is too damped to count as a plasmon. The lowest zero that is sharp, or has little loss, is the plasmon at 15.61 eV.", "Up to 8 eV, the mean ε₂ of the transitions between bands has a local peak of 19 at 4.0 eV. For light polarised along c, the ε₂ of the transitions between bands is already over 1 at 0.3 eV, the lowest energy that is looked at, so no onset is given. A clear window, in which it stays under 1 just above the plasmon, is looked for only where the plasmon lies under 5 eV.", "At 633 nm, by axis, ε is 2.6 + 18i along a, −2.7 + 21i along b and −4.2 + 13i along c. Depending on the polarisation, it reflects 50% along a, 57% along b and 54% along c, a contrast of 7 points.", "The absorption of a small sphere of it in water has no strong, clear peak between 0.5 and 5 eV, but rises to 45 μm² per μm³ by 5 eV. The sphere's plasmon needs ε₁ near −3.5 and a small ε₂.", "From 1.22 eV to 2.43 eV, ε₁ is negative for one polarisation and positive for another, and that is the widest of several such stretches. But to count as hyperbolic it has to be larger in size than ε₂ in both, and no such range is 0.05 eV wide. Within that stretch it comes nearest at 1.72 eV, where ε is 4.4 + 19i along a, −2.4 + 24i along b and −6.0 + 14i along c.", "The remaining notes are on the crystal's structure and ground state.", "The crystal lies 18 meV per atom above another structure of this formula, in space group P6_3/mmc."]}, "run_times": {"this_property": ["r²SCAN single point with independent-particle optics (32 atoms, 126 k-points, 236 empty bands): 2.0 h on 16 vCPUs (AMD EPYC)."]}}